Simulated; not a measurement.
{"formula": "IrPt2Sn4", "space_group": "R-3m", "property": "Mössbauer parameters", "of": {"nucleus": "119Sn"}, "method": {"name": "r²SCAN", "program": "dft", "known_error": "In our tests its isomer shifts missed 27 measured ones by 0.12 mm/s on average, and its splittings were typically a quarter off, and too large for tin(II)."}, "notes": ["The parameters are for atoms at rest. Velocities are for the γ ray of 23.87 keV. The splitting has the sign of eQVzz, for the excited level's tabulated quadrupole moment Q of −132 mb (Stone, IAEA, INDC(NDS)-0833, 2021). A site's number counts its element's sites in the structure's order.", "The isomer shift is against CaSnO₃ or SnO₂, from the density at the nucleus by a straight line that is fitted to the measured shifts of 27 sites. How well it ranks similar crystals hasn't been tested.", "Spin–orbit coupling is left out, which can move the gradients at and beside Ir, Pt and Sn. In our tests it moved some heavy elements' by next to nothing, and Bi's in Bi₂Se₃ by over half."], "values": {"sites": {"Sn1": {"isomer_shift_mm_per_s": 1.96, "quadrupole_splitting_mm_per_s": -0.45, "Vzz_1e21_V_per_m2": 5.39, "asymmetry": 0, "Vzz_axis": "along c (towards a neighbouring Pt)"}, "Sn2": {"isomer_shift_mm_per_s": 1.76, "quadrupole_splitting_mm_per_s": -0.98, "Vzz_1e21_V_per_m2": 11.9, "asymmetry": 0, "Vzz_axis": "along c"}}, "mean_isomer_shift_mm_per_s": 1.86}, "structure": {"cell": {"a": 4.244, "c": 28.295}, "sites": [["Ir", "3a", 0, 0, 0], ["Pt", "6c", 0, 0, 0.0974], ["Sn", "6c", 0, 0, 0.1998], ["Sn", "6c", 0, 0, 0.3764]], "relaxed_in": "r²SCAN", "starting_structure": "a calculated one from the Alexandria database"}, "ground_state": {"method": "r²SCAN", "program": "dft", "energy_above_hull_meV_per_atom": 50, "magnetic_order": "none"}, "notes_on_the_results": {"notes": ["By Löwdin's projections, Sn1's valence shell holds 1.46 s and 2.50 p electrons, of which the p orbital along the axis of Vzz holds 0.83 electrons, and the two across it 0.84 each on average; Sn2's valence shell holds 1.48 s and 2.55 p electrons, of which the p orbital along the axis of Vzz holds 0.77 electrons, and the two across it 0.89 each on average. These counts move charge from anions to cations, so they compare only between sites with like neighbours, and to about 0.03 electron. In our tests an imbalance of under 0.2 electron followed the gradient poorly. In a few test crystals an s electron was worth about +3.6 mm/s of shift, and a p electron −0.4."]}, "run_times": {"this_property": ["r²SCAN single point with electric field gradients (7 atoms, 3,267 k-points): 13 s on 16 vCPUs (Intel Xeon).", "r²SCAN single point with electric field gradients (7 atoms, 1,350 k-points): 35 s on 4 vCPUs (Intel Xeon).", "r²SCAN single point (7 atoms, 722 k-points): 30 s on 4 vCPUs (Intel Xeon).", "Together these used 7.8 vCPU-minutes."]}}